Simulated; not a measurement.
{"material": "amorphous Hf₆₀La₄₀ oxide", "nominal_atomic_percent": {"Hf": 21.43, "La": 14.29, "O": 64.29}, "how_its_cells_were_made": "The learned potential PET-MAD-S 1.6 cooled 6 melts of about 98 atoms (starting temperature 4300 to 4500 K) at 95 to 300 K/ps, with its pressure corrected to DFT's, to 45% of their starting temperature, and then to 300 K in a few ps. VASP, in r²SCAN+rVV10 without spin, then relaxed each glass's atoms and volume at 0 K. Springs kept the hot anions from pairing. So fast a quench leaves more disorder than a real glass has, and the composition may really crystallise or unmix.", "cell": "Number 2 of 6. One cell's values scatter about the glass's.", "atoms_in_the_cell": {"Hf": 21, "La": 14, "O": 63}, "structure": {"method": "A learned potential's quench, last relaxed in r²SCAN+rVV10 by our DFT code.", "cubic_cell_side_angstrom": 11.113, "positions_angstrom": {"Hf": [[5.63, 1.17, 3.84], [9.85, 8.94, 3.43], [0.99, 5.6, 0.49], [10.33, 3.89, 6.61], [6.7, 3.01, 6.35], [4.04, 6.27, 3.15], [6.37, 4.17, 2.74], [8.71, 6.59, 8.56], [9.39, 0.75, 4.61], [5.5, 0.8, 8.32], [9.85, 3.67, 10.29], [2.12, 0.17, 8.06], [3.2, 7.96, 6.0], [1.72, 8.28, 2.32], [7.6, 6.82, 1.33], [1.2, 5.88, 4.66], [5.39, 6.41, 7.61], [4.78, 9.35, 2.24], [2.75, 2.95, 2.64], [1.29, 6.05, 8.2], [4.24, 0.41, 11.08]], "La": [[10.86, 9.01, 6.73], [2.16, 10.99, 4.43], [8.24, 6.11, 4.84], [7.86, 0.64, 1.21], [3.34, 7.84, 10.15], [10.48, 3.53, 2.9], [3.12, 3.08, 6.13], [10.56, 8.87, 10.4], [0.78, 0.5, 1.05], [6.83, 9.18, 10.01], [2.33, 3.0, 10.18], [6.44, 3.69, 10.05], [9.12, 0.7, 8.57], [7.1, 9.62, 5.8]], "O": [[1.26, 7.61, 0.46], [9.06, 8.28, 5.24], [2.56, 5.57, 10.15], [5.28, 0.17, 1.85], [3.74, 1.75, 4.02], [3.79, 7.56, 1.6], [4.23, 4.42, 2.45], [0.21, 10.67, 8.48], [7.35, 1.33, 5.02], [8.33, 4.86, 9.47], [3.21, 1.84, 1.02], [1.23, 1.59, 2.94], [5.76, 3.52, 4.62], [1.23, 4.5, 6.79], [1.0, 7.88, 8.9], [9.18, 8.56, 8.48], [4.0, 10.61, 8.61], [10.08, 2.9, 8.32], [7.11, 2.15, 8.17], [11.06, 9.41, 1.79], [10.9, 10.46, 4.51], [8.95, 7.29, 2.66], [2.58, 2.15, 8.21], [2.71, 10.06, 2.04], [10.22, 4.93, 0.85], [1.84, 6.18, 2.65], [4.56, 9.51, 0.07], [0.04, 2.23, 10.84], [6.47, 2.26, 2.31], [10.26, 2.44, 5.24], [5.62, 7.08, 9.42], [8.49, 7.36, 10.71], [5.1, 1.54, 6.48], [5.37, 10.28, 4.15], [6.25, 0.29, 10.37], [9.0, 10.54, 10.66], [6.55, 8.51, 1.43], [9.12, 10.89, 6.43], [8.36, 10.32, 3.48], [0.29, 4.98, 9.71], [3.36, 8.37, 3.94], [2.28, 9.64, 6.57], [8.32, 4.18, 6.3], [7.35, 6.74, 7.15], [6.61, 5.1, 0.88], [5.18, 8.0, 6.34], [0.52, 7.88, 3.94], [10.45, 5.19, 4.79], [6.82, 10.43, 7.96], [5.49, 4.39, 7.44], [1.57, 3.92, 1.3], [3.34, 6.73, 7.8], [8.26, 4.52, 3.13], [8.29, 2.5, 10.85], [1.29, 7.11, 6.3], [6.07, 6.32, 3.33], [3.34, 6.0, 5.04], [4.65, 2.09, 9.83], [1.85, 1.09, 6.19], [9.57, 1.46, 2.63], [2.26, 0.27, 10.29], [1.76, 3.94, 4.15], [10.27, 5.99, 7.54]]}}, "density": {"method": "The volume that VASP's r²SCAN+rVV10 gave after the learned potential's quench.", "known_error": "It was 4% from the measured density (root mean square) in 45 oxide glasses and dense films.", "g_per_cm3": 8.11}, "thermal_conductivity": {"method": "Calculated by the harmonic theory of Allen and Feldman, in r²SCAN+rVV10 without spin, by our plane-wave PAW DFT code. That relaxed the cell's atoms again at its volume, to 0.003 eV/Å, and found its force constants by perturbation theory, at 500 eV and Γ. They were interpolated to 4×4×4 wavevectors, with the long-ranged forces of the Born charges. A mode's diffusivity sums its couplings to the others by the heat flux, and we gave that sum's delta function a Gaussian's standard deviation of 0.99 meV, which is four spacings of the lower half of the modes. The modes have Bose–Einstein statistics, and the structure is frozen at every temperature. Anharmonicity, the long free paths of sound waves, any electrons' heat and a film's interfaces are left out.", "known_error": "It usually reads low, and it failed its check on films. For about 55 bulk oxide glasses at room temperature, it gave a median 0.8 of the measured value, and 0.65 to 1.1 for eight in ten. About a quarter of those were measured as diffusivities, which we multiplied by our own heat capacities. For 19 oxide and nitride films the median was 0.8 too, but that range was 0.5 to 1.6, and it predicted the changes between one laboratory's films no better than assuming none. In–Zn and In–Ga–Zn oxides read 0.45 to 0.75, and no oxide of Hf or Zr could be checked. Other temperatures are nearly unchecked, and the cold values can be much lower still, as Si₃N₄'s was at 100 K.", "cautions": ["Some of these results are doubtful; see the notes after them."], "at_300_k_w_per_m_k": 0.775, "along_x_y_and_z_at_300_k_w_per_m_k": [0.759, 0.794, 0.774], "by_temperature_w_per_m_k": {"100 K": 0.415, "150 K": 0.557, "200 K": 0.657, "250 K": 0.727, "300 K": 0.775, "400 K": 0.834, "500 K": 0.866, "600 K": 0.884}, "notes_on_the_results": {"cautions": ["In this cell, the Bragg reflections are near or over our limit for a glass, so there may be some crystalline order."]}}, "dielectric_response": {"method": "Perturbation theory in r²SCAN+rVV10 by our DFT code, on a shifted 2×2×2 mesh, with the ions' part from the harmonic modes at Γ. One soft mode can dominate that part in a cell.", "known_error": "These weren't themselves checked against measurements. In 356 oxide cells both constants were a median 2% above those of a method in VASP, whose static constant erred by about 25% against measured oxides. That one was 1.6 to 1.8 times too high for five of nine films with much La or Zr, and only 0.4 to 0.6 of the four highest measured constants, those of Nb₂O₅, SrTa₂O₆, LaLuO₃ and a bismuth borate.", "electronic_dielectric_constant": 4.3, "static_dielectric_constant": 22.6, "mean_born_charges_e": {"Hf": 4.85, "La": 4.22, "O": -2.56}}, "notes_on_the_results": {"remarks": ["1 of the 6 melts showed Bragg peaks at first, and ended amorphous only when cooled again, faster."]}, "run_times": ["r²SCAN+rVV10 relaxation, perturbation theory with a field and Allen–Feldman sums in our DFT code (98 atoms): 814 s on 16 vCPUs (AMD EPYC)."]}